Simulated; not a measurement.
{"material": "Hf0.5Zr0.5O2 with Gd on 6.25% of the cation sites, Sc on 6.25% of the cation sites and compensating vacancies on 3.12% of the O sites, stress-free", "series": ["Hf0.5Zr0.5O2 with 2 X on cation sites, 2 Sc on cation sites and 2 anion vacancies, in a cell of 32 formula units, stress-free: the element X changes", "Hf0.5Zr0.5O2 with n Gd on cation sites, n Sc on cation sites and n anion vacancies, in a cell of 32 formula units, stress-free: the number n changes", "Fluorite oxides with 2 Gd on cation sites, 2 Sc on cation sites and 2 anion vacancies, in a cell of 32 formula units, stress-free: the host changes"], "method": "Plane-wave PAW DFT in our DFT code, with static nuclei, in a neutral periodic cell of 32 formula units, Hf14Zr14Gd2Sc2O62. Structures were searched with the learned potential PET-MAD, which also proposed the steps, and relaxed on r²SCAN+rVV10's forces at the k-point (¼, ¼, ¼). Values in r²SCAN, PBEsol and LDA are each relaxed again in that functional, on its own lattice, and HSE06's are single points on the r²SCAN+rVV10 structures. Energies, gaps and charges are taken on four k-points that include Γ, after a search for lower electronic states, which also tries spin in the main method, and in the others if the gap is narrow. A gap is between the last filled and the first empty level there, a defect's included. The smooth cutoff is centred at 570 eV, or 510 eV in HSE06. The cell's edges are free and its angles held. The polar phase's long axis is a, its polar and spacer layers alternate along b, and its polar axis is c. Space groups are those of the pure oxides. The starting state was tested for a plateau by relaxing its atoms further, towards 0.001 eV/Å, and then its cell if they moved, and any fall of over 0.5 meV per formula unit was kept. The reversed states and any minimum on a route weren't tested so. The cations are in one fixed quasi-random arrangement. The 4f shell of Gd is held in the core. Coordinations are Hoppe's effective ones, with their weighted bond lengths. The dopants' and vacancies' sites aren't searched again in the reversed state, so it can differ in energy. Uniform reversal is a climbing elastic band on which the rows of anions along c are held in step, as is the ions' net shift along a and b. The atoms are otherwise free. A barrier is its top over the starting state. That top wasn't tested for a second unstable direction, so a lower way may lie beside it. The polarisation is half the charge that a reversal moves along c, by Berry phases. Those phases, and the images' and the reversed state's energies, are at (¼, ¼, ¼). The steepest slope is the field along c at which the band's own path would run downhill throughout. Nothing is relaxed in a field, so it only estimates the intrinsic coercive field. Real films switch by nuclei and moving walls, at lower fields. The free path holds no atoms, and its barrier depends on the cell's size. It was searched with PET-MAD, on which its way between the saddles rests. The other methods have only the saddle that is highest in the main one.", "known_errors": ["The checks against measurements give mean differences, for r²SCAN+rVV10 unless another method is named. Our marks were set beforehand. A value's is in brackets, and changes between compositions or stresses have to be within 50% of their size, with 80% going the right way.", "The polarisation by the tetragonal route, against spontaneous ones inferred from Y-doped HfO2 films: 12% off on 3 values (mark 20%). This met our marks.", "That polarisation, against √3 times the remanent one of (111) HfO2 films with Ce, Y or Zr: 2.1 times as large on 5 values (mark 20%); the changes are 46% off; 2 of 2 go the right way. This missed our marks. A remanent value counts only the part of a film that is polar and switches.", "The steepest slope of a uniform reversal's energy against its polarisation, on the route where it's least, against the coercive fields along c of (111) HfO2 films with Ce, Y or Zr: 7.7 times as large on 5 values (mark 50%). This missed our marks. Films switch by nuclei and moving walls.", "Barriers have no measured values. Other dopants weren't checked, nor the effects of vacancies or strain.", "VASP's r²SCAN+rVV10 differs by 4% on 22 barriers (of 74 meV per formula unit on average).", "In undoped crystals, on 24 barriers (of 106 meV per formula unit on average), the differences from the RPA are 5% for r²SCAN+rVV10, 7% for r²SCAN, 5% for PBEsol, 9% for LDA and 12% for HSE06.", "The free path is searched twice, the second time harder, and the lower sound one is kept. ", "Our DFT code warns that the Berry phases' mesh is coarse, but 2×2×4 k-points changed 15 polarisations by 0.3% at most.", "Another quasi-random arrangement of the dopants changed 48 uniform barriers by 11% on average, and 37 meV per formula unit at most."], "doubts": ["Some of these results are doubtful; see the notes after them."], "starting_state": {"r²SCAN+rVV10": {"a_b_c_A": [5.216, 5.075, 5.11], "volume_per_cation_site_A3": 33.82, "by_element": {"Gd": {"coordination": 7.5, "bond_A": 2.353, "bader_charge_e": 2.22}, "Hf": {"coordination": 6.6, "bond_A": 2.128, "bader_charge_e": 2.72}, "Zr": {"coordination": 6.5, "bond_A": 2.138, "bader_charge_e": 2.68}, "Sc": {"coordination": 6.3, "bond_A": 2.149, "bader_charge_e": 2.13}, "O": {"coordination": 3.4, "bond_A": 2.143, "bader_charge_e": -1.36}}, "mean_anion_shifts_from_fluorite_A": {"tetragonal_along_a": 0.277, "polar_along_c": 0.186, "antipolar_along_c": 0.178}}, "gap_eV": {"r²SCAN+rVV10": 4.31, "HSE06": 5.46}}, "uniform_reversal": {"by the tetragonal structure": {"motion": "The threefold oxygens go back through their fluorite sites, and the same layers end polar.", "no_band_to_a_reversed_state": "In r²SCAN+rVV10 the reversed state relaxed to a structure nearer to the tetragonal phase. It ended 0.36 Å rms from the pure tetragonal phase, with 5 atoms over 0.7 Å from its sites, and 20% of the way to the polar phase.", "r²SCAN+rVV10": {"tetragonal_minimum": "a distorted one, in which only 29% of the Hf and Zr that could have eight bonds keep them", "anions'_mean_travel_against_the_cations_A": 0.153, "effective_charge_of_an_anion_over_that_travel_e": -2.05, "images": {"charge_switched_uC_per_cm2": [0.0, 4.7, 9.5, 14.1, 20.7, 25.5, 28.7], "energy_meV_per_formula_unit": [0.0, 6.2, 17.2, 22.2, 12.6, -0.7, -7.3], "largest_force_left_eV_per_A": 0.07}}, "top": {"r²SCAN+rVV10": {"a_b_c_A": [5.171, 5.093, 5.112], "volume_per_cation_site_A3": 33.66, "by_element": {"Gd": {"coordination": 7.8, "bond_A": 2.355, "bader_charge_e": 2.22}, "Hf": {"coordination": 6.3, "bond_A": 2.117, "bader_charge_e": 2.72}, "Zr": {"coordination": 6.7, "bond_A": 2.152, "bader_charge_e": 2.69}, "Sc": {"coordination": 6.4, "bond_A": 2.152, "bader_charge_e": 2.13}, "O": {"coordination": 3.4, "bond_A": 2.145, "bader_charge_e": -1.36}}, "mean_anion_shifts_from_fluorite_A": {"tetragonal_along_a": 0.229, "polar_along_c": 0.105, "antipolar_along_c": 0.067}}, "gap_eV": {"r²SCAN+rVV10": 4.37, "HSE06": 5.52}}}, "with the layers changing roles": {"motion": "The spacer layers turn polar as the polar ones turn into spacers. Halfway is the Pbcn structure, or the tetragonal one where the antipolar shift vanishes.", "barrier_meV_per_formula_unit": {"r²SCAN+rVV10": 38.1, "r²SCAN": 36.4, "PBEsol": 35.6, "HSE06": 34.8}, "polarisation_uC_per_cm2": {"r²SCAN+rVV10": 33.8, "r²SCAN": 33.7, "PBEsol": 34.0}, "steepest_slope_as_a_field_there_and_back_MV_per_cm": {"r²SCAN+rVV10": [6.0, 1.4], "r²SCAN": [6.3, 1.7], "PBEsol": [5.6, 1.0]}, "reversed_state's_energy_meV_per_formula_unit": {"r²SCAN+rVV10": 35.6, "r²SCAN": 32.5, "PBEsol": 34.2}, "antipolar_shift_near_halfway_A": {"r²SCAN+rVV10": 0.05, "r²SCAN": 0.06, "PBEsol": 0.04}, "r²SCAN+rVV10": {"anions'_mean_travel_against_the_cations_A": 0.368, "effective_charge_of_an_anion_over_that_travel_e": -2.0, "images": {"charge_switched_uC_per_cm2": [0.0, 2.6, 4.9, 7.6, 9.9, 13.0, 15.6, 19.1, 26.1, 30.9, 35.2, 39.4, 43.5, 47.6, 50.6, 54.0, 57.0, 59.6, 62.3, 64.9, 67.5], "energy_meV_per_formula_unit": [0.0, 0.9, 2.8, 5.7, 8.7, 12.4, 15.3, 18.2, 20.1, 22.2, 24.7, 27.7, 30.5, 32.8, 35.1, 37.1, 37.9, 38.0, 37.6, 36.9, 36.1, 35.6], "largest_force_left_eV_per_A": 0.08}}, "top": {"r²SCAN+rVV10": {"a_b_c_A": [5.229, 5.102, 5.092], "volume_per_cation_site_A3": 33.96, "by_element": {"Gd": {"coordination": 7.6, "bond_A": 2.347, "bader_charge_e": 2.22}, "Hf": {"coordination": 6.2, "bond_A": 2.115, "bader_charge_e": 2.72}, "Zr": {"coordination": 6.5, "bond_A": 2.139, "bader_charge_e": 2.69}, "Sc": {"coordination": 5.8, "bond_A": 2.127, "bader_charge_e": 2.12}, "O": {"coordination": 3.3, "bond_A": 2.136, "bader_charge_e": -1.36}}, "mean_anion_shifts_from_fluorite_A": {"tetragonal_along_a": 0.277, "polar_along_c": -0.119, "antipolar_along_c": 0.126}}, "gap_eV": {"r²SCAN+rVV10": 4.26, "HSE06": 5.38}}}, "across the cation planes": {"motion": "The threefold oxygens go on through a plane of cations, by the Pbcm structure. That moves charge the opposite way to the other two routes.", "barrier_meV_per_formula_unit": {"r²SCAN+rVV10": 162.7, "r²SCAN": 164.3, "PBEsol": 158.9, "LDA": 169.5, "HSE06": 178.0}, "polarisation_uC_per_cm2": {"r²SCAN+rVV10": 72.9, "r²SCAN": 73.1, "PBEsol": 72.8, "LDA": 74.8}, "steepest_slope_as_a_field_there_and_back_MV_per_cm": {"r²SCAN+rVV10": [19.1, 23.1], "r²SCAN": [21.5, 23.9], "PBEsol": [19.4, 22.9], "LDA": [17.3, 23.1]}, "reversed_state's_energy_meV_per_formula_unit": {"r²SCAN+rVV10": 36.0, "r²SCAN": 32.7, "PBEsol": 31.6, "LDA": 38.4}, "r²SCAN+rVV10": {"anions'_mean_travel_against_the_cations_A": 0.798, "effective_charge_of_an_anion_over_that_travel_e": -1.99, "images": {"charge_switched_uC_per_cm2": [0.0, 7.8, 16.0, 27.6, 44.6, 65.7, 83.8, 95.4, 108.2, 120.6, 132.4, 139.5, 145.8], "energy_meV_per_formula_unit": [0.0, 7.1, 33.5, 79.5, 122.3, 146.9, 162.5, 158.1, 144.8, 125.8, 85.4, 64.1, 36.0], "largest_force_left_eV_per_A": 0.08}}, "top": {"r²SCAN+rVV10": {"a_b_c_A": [5.276, 5.013, 5.104], "volume_per_cation_site_A3": 33.75, "by_element": {"Gd": {"coordination": 7.0, "bond_A": 2.34, "bader_charge_e": 2.21}, "Hf": {"coordination": 6.0, "bond_A": 2.096, "bader_charge_e": 2.7}, "Zr": {"coordination": 6.3, "bond_A": 2.138, "bader_charge_e": 2.67}, "Sc": {"coordination": 5.4, "bond_A": 2.09, "bader_charge_e": 2.12}, "O": {"coordination": 3.1, "bond_A": 2.114, "bader_charge_e": -1.35}}, "mean_anion_shifts_from_fluorite_A": {"tetragonal_along_a": 0.291, "polar_along_c": 0.649, "antipolar_along_c": 0.645}}, "gap_eV": {"r²SCAN+rVV10": 4.02, "HSE06": 5.08}}}}, "easiest_uniform_route": {"r²SCAN+rVV10": "with the layers changing roles", "r²SCAN": "with the layers changing roles", "PBEsol": "with the layers changing roles", "HSE06": "with the layers changing roles"}, "lowest_free_path_found": {"search": "PET-MAD relaxed 8 paths, towards 2 reversed states. The one that was kept, by its r²SCAN+rVV10 top, began as the route with the layers changing roles, taken as a moving front. It has 1 high summit in PET-MAD, of which r²SCAN+rVV10 refined 1.", "barrier_meV_per_formula_unit": {"r²SCAN+rVV10": 36.4, "r²SCAN": 33.4, "PBEsol": 34.4, "HSE06": 32.9}, "r²SCAN+rVV10": {"barrier_eV_per_cell": 1.16, "barrier_over_the_lowest_uniform_one": 0.96, "rows_of_oxygen_at_the_top": {"under a fifth of the way": 1, "on their way": 3, "over four fifths of the way": 12}}, "top": {"r²SCAN+rVV10": {"a_b_c_A": [5.235, 5.1, 5.095], "volume_per_cation_site_A3": 34.0, "by_element": {"Gd": {"coordination": 7.5, "bond_A": 2.348, "bader_charge_e": 2.22}, "Hf": {"coordination": 6.2, "bond_A": 2.115, "bader_charge_e": 2.72}, "Zr": {"coordination": 6.5, "bond_A": 2.139, "bader_charge_e": 2.69}, "Sc": {"coordination": 5.7, "bond_A": 2.123, "bader_charge_e": 2.12}, "O": {"coordination": 3.3, "bond_A": 2.136, "bader_charge_e": -1.36}}, "mean_anion_shifts_from_fluorite_A": {"tetragonal_along_a": 0.288, "polar_along_c": -0.14, "antipolar_along_c": 0.15}}, "gap_eV": {"r²SCAN+rVV10": 4.23, "HSE06": 5.35}}}, "changes": {"from": "Hf0.5Zr0.5O2, stress-free", "the barrier to uniform reversal with the layers changing roles, in meV per formula unit": "Not compared, as the two cases' bands pass by different structures halfway.", "the barrier to uniform reversal across the cation planes, in meV per formula unit": {"r²SCAN+rVV10": 14.5, "r²SCAN": 2.5, "PBEsol": 6.5, "LDA": 21.2, "HSE06": -3.5, "methods_agree_on_the_sign": "no"}, "the barrier on the lowest free path found, in meV per formula unit": {"methods_agree_on_the_sign": "yes among these, but there is no value in LDA", "note": "The two paths lead to different reversed states, by different routes, which the methods can rank differently."}, "the polarisation that reverses across the cation planes, in μC/cm²": {"r²SCAN+rVV10": 5.6, "r²SCAN": 4.6, "PBEsol": 5.8, "LDA": 8.1, "methods_agree_on_the_sign": "yes"}}, "r²SCAN+rVV10_structure_at_the_top_with_the_layers_changing_roles": {"cell_A": [[10.458, 0.0, 0.0], [0.0, 10.203, 0.0], [0.0, 0.0, 10.185]], "fractional_positions": {"Gd": "0.9982 0.9936 0.0094; 0.4955 0.4968 0.5175", "Hf": "0.0170 0.0133 0.5084; 0.9960 0.2672 0.7722; 0.0115 0.4980 0.5226; 0.9887 0.7590 0.2766; 0.2644 0.2549 0.5120; 0.2616 0.7592 0.5255; 0.4982 0.2445 0.2690; 0.4894 0.2630 0.7764; 0.5113 0.5212 0.0095; 0.4903 0.7629 0.2753; 0.7322 0.0039 0.7787; 0.7640 0.2570 0.0194; 0.7628 0.2599 0.5278; 0.7614 0.7442 0.0098", "Zr": "0.9864 0.2651 0.2724; 0.0183 0.5003 0.0260; 0.0075 0.7409 0.7621; 0.2400 0.9946 0.2698; 0.2416 0.9930 0.7679; 0.2404 0.2351 0.9979; 0.2532 0.5108 0.7723; 0.2560 0.7523 0.0276; 0.5050 0.0008 0.0216; 0.5167 0.9956 0.5268; 0.7404 0.0024 0.2703; 0.7302 0.4921 0.2707; 0.7422 0.4972 0.7739; 0.7409 0.7323 0.5001", "Sc": "0.2348 0.5077 0.2858; 0.4903 0.7611 0.7752", "O": "0.1670 0.0971 0.1136; 0.0890 0.1173 0.3603; 0.1773 0.1091 0.6065; 0.1042 0.1291 0.8656; 0.1163 0.3586 0.1450; 0.1355 0.3730 0.4057; 0.1085 0.3753 0.6481; 0.1435 0.3760 0.8917; 0.1733 0.5980 0.1205; 0.0863 0.6176 0.3749; 0.1493 0.6242 0.6320; 0.1056 0.6160 0.8799; 0.1095 0.8526 0.1491; 0.1426 0.8723 0.3978; 0.0955 0.8801 0.6413; 0.1463 0.8622 0.8876; 0.4072 0.1668 0.1091; 0.3388 0.1375 0.3667; 0.4328 0.1537 0.6113; 0.3447 0.1387 0.8571; 0.3814 0.3786 0.3602; 0.3528 0.3788 0.6504; 0.3919 0.3825 0.9141; 0.4148 0.6337 0.1417; 0.3418 0.6400 0.3922; 0.3903 0.6417 0.6504; 0.3582 0.6307 0.8976; 0.3570 0.8859 0.1471; 0.3926 0.8834 0.4004; 0.3617 0.8912 0.6442; 0.3917 0.8884 0.8984; 0.6554 0.1294 0.1285; 0.5853 0.1023 0.3684; 0.6825 0.0964 0.6090; 0.5919 0.1196 0.8690; 0.5787 0.3891 0.1514; 0.6423 0.3559 0.3928; 0.6199 0.3514 0.6541; 0.6424 0.3791 0.9030; 0.6683 0.6169 0.1183; 0.6001 0.6267 0.3736; 0.6632 0.6009 0.6224; 0.6085 0.6312 0.8759; 0.5958 0.8814 0.1534; 0.6421 0.8705 0.3937; 0.6240 0.8629 0.6508; 0.6472 0.8840 0.9129; 0.9058 0.1542 0.1264; 0.8387 0.1443 0.3758; 0.9239 0.1454 0.6226; 0.8414 0.1432 0.8739; 0.8527 0.3939 0.1458; 0.8874 0.3917 0.3999; 0.8651 0.3936 0.6474; 0.8959 0.3830 0.9002; 0.9264 0.6539 0.1121; 0.8376 0.6410 0.3537; 0.9071 0.6637 0.6066; 0.8557 0.6349 0.8709; 0.8446 0.8835 0.1383; 0.8901 0.8863 0.4101; 0.8863 0.8867 0.8286"}}, "notes_on_the_results": {"doubts": ["The cell that is listed as the polar phase is strongly distorted, and lies 35% of the way to the tetragonal phase. The other energies count from it.", "In LDA, the reversed state of the route with the layers changing roles relaxed to a structure nearer to the tetragonal phase. It ended 0.36 Å rms from the pure tetragonal phase, with 3 atoms over 0.7 Å from its sites, and 21% of the way to the monoclinic phase.", "In LDA no saddle was found near the free path's top, so it has no value there."]}, "run_times": ["tighter r²SCAN+rVV10 relaxations of the phases in our DFT code, 12 runs (94 atoms): 57 to 345 s each on 8 vCPUs (AMD EPYC, Intel Xeon).", "one route's r²SCAN+rVV10 relaxations and elastic bands in our DFT code, with starts and steps from PET-MAD, 3 runs (94 atoms): 1,489 to 3,564 s each on 8 vCPUs (AMD EPYC, Intel Xeon).", "a search for paths with PET-MAD, and its r²SCAN+rVV10 saddles in our DFT code, 2 runs (94 atoms): 697 to 5,334 s each on 16 vCPUs (AMD EPYC, Intel Xeon).", "r²SCAN+rVV10 single points in our DFT code, with a search for lower electronic states and Bader charges (94 atoms): 2,212 s on 8 vCPUs (Intel Xeon).", "the phases, bands and saddle relaxed again in r²SCAN, in our DFT code, with steps from PET-MAD (94 atoms): 2,773 s on 8 vCPUs (Intel Xeon).", "tighter r²SCAN relaxations of the phases in our DFT code (94 atoms): 270 s on 8 vCPUs (AMD EPYC).", "r²SCAN single points in our DFT code, with a search for lower electronic states (94 atoms): 928 s on 8 vCPUs (Intel Xeon).", "the phases, bands and saddle relaxed again in PBEsol, in our DFT code, with steps from PET-MAD (94 atoms): 877 s on 8 vCPUs (AMD EPYC).", "tighter PBEsol relaxations of the phases in our DFT code (94 atoms): 248 s on 8 vCPUs (Intel Xeon).", "PBEsol single points in our DFT code, with a search for lower electronic states (94 atoms): 302 s on 8 vCPUs (AMD EPYC).", "the phases, bands and saddle relaxed again in LDA, in our DFT code, with steps from PET-MAD (94 atoms): 1,796 s on 8 vCPUs (Intel Xeon).", "tighter LDA relaxations of the phases in our DFT code (94 atoms): 196 s on 8 vCPUs (Intel Xeon).", "LDA single points in our DFT code, with a search for lower electronic states (94 atoms): 557 s on 8 vCPUs (Intel Xeon).", "HSE06 single points in our DFT code, with a search for lower electronic states (94 atoms): 4,145 s on 16 vCPUs (Intel Xeon).", "r²SCAN+rVV10 single points in our DFT code, with a search for lower electronic states and Berry phases (94 atoms): 3,155 s on 8 vCPUs (Intel Xeon).", "r²SCAN single points in our DFT code, with a search for lower electronic states and Berry phases (94 atoms): 3,338 s on 8 vCPUs (Intel Xeon).", "PBEsol single points in our DFT code, with a search for lower electronic states and Berry phases (94 atoms): 1,912 s on 8 vCPUs (Intel Xeon).", "LDA single points in our DFT code, with a search for lower electronic states and Berry phases (94 atoms): 739 s on 8 vCPUs (Intel Xeon).", "r²SCAN+rVV10 single points in our DFT code, with a search for lower electronic states, 2 runs (94 atoms): 320 to 869 s each on 8 vCPUs (Intel Xeon).", "HSE06 single points in our DFT code, with a search for lower electronic states (94 atoms): 15 s on one H100."]}